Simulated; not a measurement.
{"formula": "Cu2O3", "space_group": "Fdd2", "property": "electric field gradients and quadrupole couplings", "method": {"name": "r²SCAN", "program": "dft", "known_error": "In our tests on 74 crystals, 83 quadrupole couplings of various elements lay typically 10% from the measured ones, and within 25% four times in five, though small ones can be far off."}, "notes": ["The gradients are for atoms at rest. Vzz is the tensor's principal value of largest size. A coupling is the size of eQVzz/h, for the isotope's tabulated quadrupole moment Q (Stone, IAEA, INDC(NDS)-0833, 2021). A site's number counts its element's sites in the structure's order."], "caution": "The crystal's structure or ground state is in some doubt; see the notes after the results.", "values": {"sites": {"Cu": {"Vzz_1e21_V_per_m2": -13.0, "asymmetry": 0.11, "Vzz_axis": "at 88° to its shortest bond (to O)", "isotope": "63Cu", "quadrupole_coupling_size_MHz": 69.0, "highest_NQR_line_MHz": 34.6}, "O1": {"Vzz_1e21_V_per_m2": -18.3, "asymmetry": 0.23, "isotope": "17O", "quadrupole_coupling_size_MHz": 11.3, "highest_NQR_line_MHz": 3.36}, "O2": {"Vzz_1e21_V_per_m2": -9.73, "asymmetry": 0.24, "isotope": "17O", "quadrupole_coupling_size_MHz": 6.02, "highest_NQR_line_MHz": 1.79}}}, "structure": {"cell": {"a": 9.577, "b": 11.875, "c": 3.446}, "sites": [["Cu", "16b", 0.1165, 0.2031, 0], ["O", "8a", 0, 0, 0.0763], ["O", "16b", 0.018, 0.3318, 0.1223]], "relaxed_in": "r²SCAN", "starting_structure": "a calculated one from the Alexandria database"}, "ground_state": {"method": "r²SCAN", "program": "dft", "energy_above_hull_meV_per_atom": 73, "magnetic_order": "none"}, "notes_on_the_results": {"notes": ["Among the atoms of Cu, Vzz lies along 4 different directions.", "By Löwdin's projections, Cu's d orbitals hold 9.14 electrons, and dxy + dx²−y² − (dxz + dyz)/2 − dz² is −0.66, with z along the axis of Vzz. These counts move charge from anions to cations, so they compare only between sites with like neighbours, and to about 0.03 electron. A positive imbalance makes Vzz more positive, but uneven p orbitals, which aren't counted, often outweigh it.", "The remaining notes are on the crystal's structure and ground state.", "In r²SCAN, a gap as narrow as this crystal's is often half the real one, or less."]}, "run_times": {"this_property": ["r²SCAN single point with electric field gradients (10 atoms, 384 k-points): 31 s on 4 vCPUs (Intel Xeon).", "r²SCAN single point (10 atoms, 384 k-points): 27 s on 4 vCPUs (AMD EPYC).", "Together these used 3.9 vCPU-minutes."]}}